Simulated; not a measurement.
{"material": "amorphous Nb₂O₅", "defect": "interstitial Ni", "method": "These results are calculated by density functional theory, in the hybrid HSE06 unless a key names another functional. The film is modelled by 6 periodic cells, with no surface, which were chosen from 8 for a low energy and a wide gap. First the learned potential PET-MAD-S 1.6 quenched them from the melt at about 60 K/ps, with springs to keep hot anions from pairing. r²SCAN then aged each by keeping whichever of over 100 local disturbances lowered it, and r²SCAN+rVV10 relaxed it to zero stress. Plain r²SCAN then relaxed its atoms once more. Each site is a random hollow of a cell. The film only relaxes about the defect, and isn't melted or annealed with it, so an impurity that was there during growth may be bonded otherwise. The search can move the defect by a bond or more, and to another place at each charge. Our plane-wave PAW DFT code relaxed each charge at fixed volume and spin, first in r²SCAN (500 eV) from distorted starts and from the neighbouring charges' structures, and then in HSE06 (450 eV) from the best of those, and at some sites also from the bond that two holes make in the cell with nothing added, at Γ. Spin–orbit coupling and zero-point motion are left out. Charged cells have Kumagai and Oba's correction, and vertical levels that of Gake et al., both in our own code, with the film's dielectric constants from perturbation theory in r²SCAN, at Γ in one to three of its cells. A carrier that is trapped away from the defect gets a point charge of its own, even in a neutral cell. Where such a neutral has one pair and no spin, the defect's point charge is shifted by the dipole of the ions' moves. With a distant carrier the correction is rough, and can be off by more than the error stated below.", "known_error": "In our tests, mostly on vacancies, H and main-group guests in oxides and nitrides, a site's thermodynamic level in HSE06 moved by 0.05 eV in VASP at the same structures (root mean square), by 0.2 in a cell four times as large, and by 0.2 with 60% more starts, which moved a mean of six sites by 0.1. Most hardly moved, and a few by 1 eV or more. Those starts moved HSE06's vertical levels by 0.4 eV, and formation energies in both HSE06 and r²SCAN by 0.2, apart from two sites in Si₃N₄. Where we compared them, HSE06's gaps of such cells lay from about 1.5 eV under measured ones (SiO₂ and AlN) to about 1 over (Nb₂O₅), so whether a level near an edge is in a real film's gap isn't settled.", "check_against_measurements": "In HSE06, eleven vertical levels in amorphous oxides were 0.9 eV from measured absorption, photoemission and detrapping energies (root mean square), which misses our bar of 0.6, though an absorption also has the attraction that these leave out. The error in a change was 1.2 eV, against 2.1 for predicting none. HSE06's thermodynamic levels in two silicate glasses failed against redox potentials in melts: under 80% of pairs were in order, and changes were worse than predicting none. A melt compensates each charge and these cells don't, and the errors follow the defect's charge, by about 1 eV for each unit.", "warnings": ["Some of these results are doubtful; see the notes after them."], "definitions": "A level is the Fermi level at which two relaxed charges are equal in energy, whatever barrier lies between them. A vertical level keeps the atoms of its first charge, and has no attraction between electron and hole. Each method's edges are its own highest filled and lowest empty levels of the same cell with nothing added. They can be tail states, and they and the film's own traps can lie on the miscoordinated atoms that a fast quench leaves. U is the level at which a charge gains an electron less that at which it loses one. It is given only at sites where every carrier is on or beside the defect, and the spin on the Ni changes in both steps with no bond between anions made or broken, so its mean needn't be the difference of the mean levels. A carrier counts as spread if under about half of it lies in a sphere of 15 atoms' volume. So small a cell can't hold a shallow, hydrogen-like state. A state with no unpaired electron is spin-restricted. Some vertical levels' final states were also tried with two unpaired electrons, of parallel or opposed spins, and the lowest that is on or beside the defect counts. Each method has its own state of each charge, which is the lowest that it found before any correction, except that one with a spread carrier has to be 0.7 eV lower to count, and one with a carrier trapped elsewhere 0.5 eV. Charges that weren't tried can be lower, as the film itself can trap further carriers. A bond is any contact within 0.45 Å of the covalent radii's sum that no third atom bridges at over 80°. But two cations, or two anions, that have two N or O neighbours in common count as bonded only if they share a filled orbital near the gap. Formation energies have the Fermi level at the method's own valence edge, and exchange atoms with fcc Ni. They leave out what the glass itself gained, where undoing the defect shows a gain. If the Ni held all the change, its formal valence would be the charge. An atom's spin or share is that in its Voronoi cell. Where a state lists contacts between the film's cations, two that have an N or O neighbour in common appear only if they share a filled orbital near the gap. A real bond can be missing from that list.", "charges_tried": ["+4", "+3", "+2", "+1", "0"], "site": "2 of 6", "place_angstrom": [2.0, 0.09, 0.46], "the_host_cells_atoms_by_number_of_bonds_in_r2scan": {"Nb": {"4": 1, "5": 5, "6": 20, "7": 4}, "O": {"2": 50, "3": 23, "4": 2}}, "structure_before_relaxing_made_from_the_r2scan_host": {"lattice_angstrom": [[11.391, -0.51, 0.042], [-0.488, 11.584, 0.526], [0.043, 0.534, 10.915]], "positions_angstrom": {"Nb1": [5.26, 10.96, 2.83], "Nb2": [8.76, 9.0, 11.28], "Nb3": [1.95, 8.01, 8.81], "Nb4": [6.69, 5.4, 1.23], "Nb5": [4.83, 7.76, 6.17], "Nb6": [0.37, 0.76, 4.22], "Nb7": [-0.12, 10.13, 8.88], "Nb8": [10.24, 8.6, 3.94], "Nb9": [6.65, 6.08, 8.39], "Nb10": [3.52, 9.68, 0.13], "Nb11": [10.43, 5.07, 1.25], "Nb12": [1.67, 3.04, 1.54], "Nb13": [6.79, 10.19, 5.58], "Nb14": [8.67, 8.37, 7.57], "Nb15": [6.38, 10.34, 8.86], "Nb16": [2.92, 10.44, 4.98], "Nb17": [6.58, 2.56, 7.84], "Nb18": [9.64, 4.57, 8.52], "Nb19": [7.45, 6.84, 4.54], "Nb20": [3.63, 2.32, 9.85], "Nb21": [2.87, 5.06, 4.37], "Nb22": [8.82, 2.01, 4.93], "Nb23": [0.56, 8.46, 0.79], "Nb24": [5.5, 2.83, 3.35], "Nb25": [8.36, 11.47, 2.32], "Nb26": [11.1, 1.34, 9.71], "Nb27": [10.67, 5.27, 5.07], "Nb28": [3.59, 5.12, 7.64], "Nb29": [3.33, 1.75, 6.16], "Nb30": [3.07, 6.44, 1.17], "O31": [2.12, 3.67, 3.23], "O32": [10.57, 5.36, 3.07], "O33": [6.5, 6.59, 6.31], "O34": [5.41, 2.52, 9.53], "O35": [3.23, 4.17, 9.18], "O36": [8.13, 2.49, 6.68], "O37": [4.93, 9.71, 1.4], "O38": [3.04, 1.72, 8.12], "O39": [1.25, 2.47, 10.36], "O40": [4.11, 1.92, 4.41], "O41": [6.8, 0.62, 8.24], "O42": [-0.38, 12.03, 8.93], "O43": [7.72, 4.2, 8.6], "O44": [3.11, 11.46, 6.59], "O45": [9.39, 8.85, 9.34], "O46": [6.4, 5.88, 10.19], "O47": [10.06, 7.05, 0.84], "O48": [3.05, 3.86, 6.32], "O49": [1.02, 10.76, 4.89], "O50": [2.6, 4.69, 0.88], "O51": [3.16, 7.76, 10.23], "O52": [10.87, 7.31, 5.12], "O53": [7.07, 10.4, 3.59], "O54": [5.46, 1.19, 2.3], "O55": [9.95, 3.49, 4.77], "O56": [3.2, 8.7, 5.53], "O57": [7.1, 2.83, 4.18], "O58": [0.13, 9.07, 2.55], "O59": [0.27, 8.11, 9.55], "O60": [9.91, 10.48, 4.14], "O61": [1.52, 9.55, 7.83], "O62": [5.31, 2.24, 6.65], "O63": [1.63, 9.46, -0.65], "O64": [8.53, 4.79, 1.21], "O65": [10.33, 0.9, 5.34], "O66": [8.23, 8.64, 5.63], "O67": [2.51, 8.48, 1.42], "O68": [8.92, 9.64, 1.8], "O69": [7.43, 10.2, 10.33], "O70": [8.78, 7.67, 3.35], "O71": [0.76, 1.55, 2.6], "O72": [7.28, 0.09, 0.97], "O73": [0.87, 6.56, 0.96], "O74": [1.09, 5.4, 5.1], "O75": [6.99, 8.11, 8.61], "O76": [4.61, 4.4, 3.96], "O77": [5.0, 10.75, 4.81], "O78": [10.25, 2.72, 8.81], "O79": [8.63, 6.44, 7.97], "O80": [8.7, 5.75, 5.27], "O81": [7.81, 10.2, 7.48], "O82": [2.1, 6.42, 7.87], "O83": [5.89, 3.76, 1.67], "O84": [7.66, 0.34, 5.22], "O85": [1.57, 1.62, 5.44], "O86": [11.38, 3.4, 1.16], "O87": [4.6, 9.93, 9.5], "O88": [5.85, 8.23, 4.63], "O89": [6.75, 5.88, 3.15], "O90": [10.29, 5.29, 10.01], "O91": [3.28, 10.69, 3.16], "O92": [3.26, 12.01, 11.03], "O93": [10.66, 4.99, 7.04], "O94": [3.22, 2.21, 0.83], "O95": [5.49, 4.56, 7.73], "O96": [4.72, 6.9, 8.0], "O97": [9.01, 1.27, 3.03], "O98": [2.77, 6.39, 3.11], "O99": [7.49, 7.8, 11.74], "O100": [4.89, 6.36, 1.27], "O101": [3.78, 6.2, 5.74], "O102": [10.0, 0.47, 0.26], "O103": [10.79, 9.83, 10.94], "O104": [10.41, 9.2, 7.25], "O105": [5.49, 9.49, 6.96], "Ni106": [2.0, 0.09, 0.46]}}, "gap_in_hse06_ev": 4.24, "gap_in_r2scan_ev": 3.14, "levels": [{"charges": "+4/+3", "above_valence_edge_in_hse06_ev": 1.55, "below_conduction_edge_in_hse06_ev": 2.69, "above_valence_edge_in_r2scan_ev": 0.51}, {"charges": "+3/+2", "above_valence_edge_in_hse06_ev": 1.29, "below_conduction_edge_in_hse06_ev": 2.96, "above_valence_edge_in_r2scan_ev": 1.09}, {"charges": "+2/+1", "above_valence_edge_in_hse06_ev": 3.6, "below_conduction_edge_in_hse06_ev": 0.64, "above_valence_edge_in_r2scan_ev": 2.76}, {"charges": "+1/0", "above_valence_edge_in_hse06_ev": 4.26, "below_conduction_edge_in_hse06_ev": -0.01, "above_valence_edge_in_r2scan_ev": 3.0, "notes_on_hse06": ["Here it lies above the conduction edge, so charge 0 is at best metastable."]}, {"charges": "+4/+2", "above_valence_edge_in_hse06_ev": 1.42, "below_conduction_edge_in_hse06_ev": 2.82, "above_valence_edge_in_r2scan_ev": 0.8}], "vertical_levels": [{"from_charge": "+3", "to_charge": "+4", "above_valence_edge_in_hse06_ev": -0.45, "below_conduction_edge_in_hse06_ev": 4.69, "notes_on_hse06": ["Here it lies within the valence band."]}, {"from_charge": "+3", "to_charge": "+2", "above_valence_edge_in_hse06_ev": 2.67, "below_conduction_edge_in_hse06_ev": 1.57}, {"from_charge": "+2", "to_charge": "+3", "above_valence_edge_in_hse06_ev": -0.12, "below_conduction_edge_in_hse06_ev": 4.36, "notes_on_hse06": ["Here it lies within the valence band."]}, {"from_charge": "+1", "to_charge": "+2", "above_valence_edge_in_hse06_ev": 2.41, "below_conduction_edge_in_hse06_ev": 1.83}, {"from_charge": "0", "to_charge": "+1", "above_valence_edge_in_hse06_ev": 2.56, "below_conduction_edge_in_hse06_ev": 1.68}], "u_by_charge_in_hse06_ev": {"+2": 2.32, "+1": 0.65}, "states_in_hse06": [{"charge": "+4", "unpaired_electrons": 2, "carriers": "on or beside the defect", "lowest_of_the_charges_tried_at_fermi_levels": "below 1.42 eV", "formation_energy_in_r2scan_ev": -5.89, "correction_included_in_hse06_ev": 1.41, "bonds_of_the_added_Ni": "O at 1.93, O at 1.99, O at 2.00, O at 2.03, O at 2.15 Å", "new_bonds_between_anions": ["O40–O76 at 1.43 Å"], "atoms_with_most_spin": [{"atom": "Ni106", "spin": 1.75}], "other_minima": [{"uncorrected_energy_over_this_in_hse06_ev": 0.7, "unpaired_electrons": 2}, {"uncorrected_energy_over_this_in_hse06_ev": 0.84, "unpaired_electrons": 0}, {"uncorrected_energy_over_this_in_hse06_ev": 1.01, "unpaired_electrons": 0}, {"uncorrected_energy_over_this_in_hse06_ev": 1.01, "unpaired_electrons": 4}], "unpaired_electrons_tried_in_either_method": [0, 2, 4], "starts": {"HSE06": 5, "r²SCAN": 42}, "largest_force_ev_per_angstrom": 0.023, "relaxed_positions_of_atoms_that_moved_over_0.15_angstrom": {"Nb1": [5.47, 11.11, 2.92], "Nb4": [6.57, 5.58, 0.9], "Nb8": [10.01, 8.41, 3.87], "Nb9": [6.74, 6.07, 8.17], "Nb11": [10.26, 5.14, 1.23], "Nb12": [1.48, 3.21, 1.43], "Nb13": [6.84, 10.05, 5.57], "Nb17": [6.43, 2.58, 7.78], "Nb19": [7.27, 6.52, 4.42], "Nb21": [2.61, 4.96, 4.47], "Nb22": [8.94, 1.8, 5.13], "Nb24": [6.13, 3.16, 3.03], "Nb25": [8.62, 11.38, 2.51], "Nb27": [10.51, 5.09, 5.02], "Nb29": [3.1, 1.85, 6.33], "O31": [1.78, 3.86, 3.18], "O33": [6.51, 6.45, 6.25], "O37": [4.92, 10.01, 1.56], "O38": [2.87, 1.74, 8.17], "O40": [3.68, 2.36, 4.3], "O41": [6.68, 0.56, 8.15], "O43": [7.73, 4.24, 8.42], "O44": [3.19, 11.66, 6.38], "O52": [10.65, 7.27, 5.07], "O53": [7.17, 10.26, 3.57], "O54": [5.41, 1.41, 2.62], "O55": [10.18, 3.29, 4.9], "O57": [7.68, 2.67, 3.79], "O60": [9.96, 10.31, 4.12], "O61": [1.59, 9.63, 7.97], "O63": [1.66, 9.52, -0.48], "O64": [8.47, 4.93, 1.29], "O65": [10.4, 0.71, 5.54], "O70": [8.48, 7.43, 3.31], "O71": [1.23, 1.46, 2.63], "O72": [7.48, 0.46, 1.47], "O74": [1.09, 5.66, 5.1], "O76": [4.39, 3.57, 4.02], "O77": [5.07, 10.56, 4.74], "O80": [8.62, 5.51, 5.17], "O83": [6.19, 3.67, 1.3], "O84": [7.76, 0.25, 5.05], "O86": [11.21, 3.38, 1.14], "O87": [4.62, 9.95, 9.66], "O88": [5.89, 8.04, 4.59], "O89": [6.45, 5.27, 3.32], "O91": [3.23, 11.05, 3.3], "O97": [9.89, 1.04, 3.13], "O98": [3.01, 6.2, 3.14], "O101": [3.88, 6.05, 5.66], "O102": [10.04, 0.34, 0.32], "Ni106": [3.38, 1.36, 2.59]}}, {"charge": "+3", "unpaired_electrons": 1, "carriers": "on or beside the defect", "formation_energy_in_r2scan_ev": -5.38, "correction_included_in_hse06_ev": 0.94, "bonds_of_the_added_Ni": "O at 1.78, O at 1.84, O at 1.93, O at 1.94, O at 2.02 Å", "atoms_with_most_spin": [{"atom": "Ni106", "spin": 0.95}], "other_minima": [{"uncorrected_energy_over_this_in_hse06_ev": 0.13, "unpaired_electrons": 1}, {"uncorrected_energy_over_this_in_hse06_ev": 0.18, "unpaired_electrons": 3}, {"uncorrected_energy_over_this_in_hse06_ev": 1.95, "unpaired_electrons": 3, "carriers": "some trapped elsewhere in the film"}, {"uncorrected_energy_over_this_in_hse06_ev": 1.95, "unpaired_electrons": 1, "carriers": "some trapped elsewhere in the film"}], "unpaired_electrons_tried_in_either_method": [1, 3], "starts": {"HSE06": 5, "r²SCAN": 29}, "largest_force_ev_per_angstrom": 0.043, "relaxed_positions_of_atoms_that_moved_over_0.15_angstrom": {"Nb1": [5.33, 11.31, 2.88], "Nb4": [6.54, 5.69, 0.93], "Nb5": [4.71, 7.77, 6.02], "Nb6": [0.21, 0.72, 4.24], "Nb8": [10.29, 8.39, 3.99], "Nb9": [6.7, 6.08, 8.15], "Nb11": [10.23, 5.17, 1.27], "Nb12": [1.44, 3.05, 1.41], "Nb16": [3.0, 10.8, 5.2], "Nb17": [6.38, 2.58, 7.81], "Nb19": [7.44, 6.67, 4.47], "Nb21": [2.95, 4.8, 4.36], "Nb22": [8.8, 1.86, 5.11], "Nb24": [6.09, 3.4, 3.12], "Nb27": [10.7, 5.03, 5.05], "Nb29": [3.01, 1.72, 6.44], "O31": [2.6, 3.33, 3.09], "O36": [7.96, 2.42, 6.67], "O37": [4.84, 10.06, 1.59], "O38": [2.73, 1.79, 8.31], "O39": [1.15, 2.64, 10.54], "O40": [3.65, 1.28, 4.54], "O41": [6.65, 0.56, 8.2], "O43": [7.73, 4.28, 8.44], "O44": [3.05, 11.45, 6.96], "O46": [6.4, 6.0, 10.02], "O49": [1.17, 10.96, 4.93], "O50": [2.46, 4.58, 0.85], "O51": [3.03, 7.51, 10.17], "O54": [5.41, 1.66, 2.7], "O55": [10.1, 3.32, 4.92], "O56": [3.27, 8.89, 5.58], "O57": [7.69, 2.84, 3.83], "O60": [10.1, 10.2, 4.44], "O62": [5.12, 2.18, 6.68], "O64": [8.45, 4.93, 1.17], "O65": [10.3, 0.79, 5.53], "O71": [0.91, 1.57, 2.71], "O72": [7.23, 0.61, 1.24], "O74": [1.15, 5.13, 4.83], "O76": [4.8, 3.99, 4.26], "O80": [8.7, 5.61, 5.16], "O83": [5.95, 3.91, 1.34], "O85": [1.36, 1.57, 5.69], "O86": [11.25, 3.42, 1.36], "O87": [4.67, 9.83, 9.69], "O89": [6.68, 5.58, 3.16], "O91": [3.27, 11.38, 3.19], "O94": [3.2, 2.02, 0.93], "O96": [4.68, 6.89, 7.85], "O97": [9.62, 0.92, 3.11], "O98": [2.97, 6.08, 3.06], "O100": [4.83, 6.48, 1.17], "O101": [3.79, 6.12, 5.61], "O102": [9.88, 0.52, 0.12], "Ni106": [3.4, 1.6, 2.81]}}, {"charge": "+2", "unpaired_electrons": 2, "carriers": "on or beside the defect", "lowest_of_the_charges_tried_at_fermi_levels": "above 1.42 eV and below 3.60 eV", "formation_energy_in_r2scan_ev": -4.29, "correction_included_in_hse06_ev": 0.55, "bonds_of_the_added_Ni": "O at 1.92, O at 2.02, O at 2.03, O at 2.06, O at 2.20, O at 2.25 Å", "atoms_with_most_spin": [{"atom": "Ni106", "spin": 1.72}], "unpaired_electrons_tried_in_either_method": [0, 2], "starts": {"HSE06": 3, "r²SCAN": 21}, "largest_force_ev_per_angstrom": 0.021, "relaxed_positions_of_atoms_that_moved_over_0.15_angstrom": {"Nb1": [5.16, 11.08, 2.86], "Nb2": [8.79, 9.15, 11.26], "Nb4": [6.54, 5.71, 1.02], "Nb6": [0.42, 0.63, 4.34], "Nb8": [10.2, 8.47, 4.01], "Nb9": [6.71, 6.07, 8.21], "Nb11": [10.23, 5.18, 1.26], "Nb12": [1.47, 3.16, 1.38], "Nb16": [3.05, 10.68, 5.3], "Nb20": [3.77, 2.32, 9.92], "Nb21": [2.85, 4.79, 4.43], "Nb24": [5.9, 3.2, 3.06], "Nb25": [8.12, 11.55, 2.17], "Nb26": [10.94, 1.43, 9.68], "Nb27": [10.61, 5.11, 5.02], "Nb29": [3.13, 1.62, 6.41], "Nb30": [2.92, 6.46, 1.27], "O31": [2.33, 3.47, 3.12], "O36": [8.0, 2.42, 6.57], "O37": [4.82, 9.7, 1.65], "O38": [2.93, 1.67, 8.4], "O39": [0.92, 2.63, 10.6], "O40": [3.56, 1.24, 4.61], "O41": [6.7, 0.56, 8.13], "O43": [7.76, 4.27, 8.39], "O44": [3.16, 11.37, 7.06], "O46": [6.48, 5.97, 10.06], "O49": [1.18, 10.76, 5.1], "O50": [2.41, 4.65, 0.8], "O54": [5.27, 1.5, 2.66], "O55": [10.05, 3.39, 4.83], "O56": [3.28, 8.81, 5.67], "O57": [7.52, 2.94, 3.86], "O60": [10.09, 10.29, 4.41], "O61": [1.54, 9.56, 8.01], "O63": [1.66, 9.61, -0.4], "O64": [8.45, 4.94, 1.19], "O68": [8.86, 9.78, 1.77], "O71": [1.01, 1.42, 2.78], "O72": [6.92, 0.39, 1.09], "O74": [1.12, 5.25, 4.92], "O76": [4.66, 3.96, 4.15], "O78": [10.21, 2.79, 8.68], "O80": [8.67, 5.64, 5.16], "O83": [5.93, 3.89, 1.35], "O84": [7.7, 0.27, 5.08], "O85": [1.37, 1.43, 5.91], "O86": [11.21, 3.45, 1.39], "O87": [4.67, 9.87, 9.64], "O89": [6.61, 5.74, 3.12], "O91": [3.22, 11.07, 3.29], "O92": [3.54, 12.02, 11.1], "O94": [3.12, 2.09, 0.81], "O97": [9.15, 1.09, 2.92], "O98": [2.97, 6.1, 3.1], "O100": [4.79, 6.46, 1.1], "O102": [9.63, 0.52, 0.01], "Ni106": [3.21, 1.44, 2.74]}}, {"charge": "+1", "unpaired_electrons": 1, "carriers": "on or beside the defect", "lowest_of_the_charges_tried_at_fermi_levels": "above 3.60 eV", "formation_energy_in_r2scan_ev": -1.53, "correction_included_in_hse06_ev": 0.23, "bonds_of_the_added_Ni": "O at 1.92, O at 1.94, O at 2.18, O at 2.21 Å", "atoms_with_most_spin": [{"atom": "Ni106", "spin": 0.98}], "other_minima": [{"uncorrected_energy_over_this_in_hse06_ev": 0.09, "unpaired_electrons": 1}, {"uncorrected_energy_over_this_in_hse06_ev": 0.26, "unpaired_electrons": 3, "carriers": "some trapped elsewhere in the film"}], "unpaired_electrons_tried_in_either_method": [1, 3], "starts": {"HSE06": 3, "r²SCAN": 22}, "largest_force_ev_per_angstrom": 0.016, "relaxed_positions_of_atoms_that_moved_over_0.15_angstrom": {"Nb16": [2.94, 10.4, 5.14], "O37": [4.82, 9.75, 1.49], "O54": [5.22, 1.18, 2.31], "O71": [0.98, 1.4, 2.58], "O72": [7.14, 0.19, 1.02], "O91": [3.16, 10.74, 3.28], "Ni106": [3.07, 0.89, 2.08]}}, {"charge": "0", "unpaired_electrons": 0, "carriers": "on or beside the defect", "formation_energy_in_r2scan_ev": 1.47, "bonds_of_the_added_Ni": "O at 1.82, O at 1.84, O at 2.08, Nb at 2.39 Å", "other_minima": [{"uncorrected_energy_over_this_in_hse06_ev": -0.31, "unpaired_electrons": 2, "carriers": "some trapped elsewhere in the film"}, {"uncorrected_energy_over_this_in_hse06_ev": 0.21, "unpaired_electrons": 0}], "unpaired_electrons_tried_in_either_method": [0, 2], "starts": {"HSE06": 5, "r²SCAN": 19}, "largest_force_ev_per_angstrom": 0.036, "relaxed_positions_of_atoms_that_moved_over_0.15_angstrom": {"Nb10": [3.51, 9.68, 0.28], "O37": [4.94, 9.53, 1.57], "O38": [2.97, 1.87, 8.04], "O51": [3.12, 7.6, 10.18], "O60": [10.02, 10.36, 4.27], "O87": [4.67, 9.99, 9.64], "O91": [3.24, 10.9, 3.24], "O92": [3.17, 12.05, 10.67], "O94": [3.13, 2.09, 0.83], "Ni106": [3.48, 0.04, 1.04]}}], "notes_on_the_results": {"warnings": ["A later check found that this learned potential's quench tends to leave Nb₂O₅ too open. We haven't tested how that affects the defects."]}}